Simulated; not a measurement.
{"formula": "LiH", "space_group": "Fm-3m", "property": "the elastic constants, and the bulk, shear and Young's moduli", "method": {"name": "small strains, starting from the crystal as relaxed in optB86b-vdW", "program": "VASP 6.6.1", "run_in": "optB86b-vdW", "as_run": ["VASP strained the relaxed crystal, in optB86b-vdW."], "in_general": "The cell is strained slightly along each independent direction, its atoms are relaxed, and the elastic constants are read from the stresses, in the ground state's own method and magnetic order. The moduli are Hill's means for a dense polycrystal at 0 K. They say how a perfect crystal gives at first, and nothing of when it yields or breaks. Our DFT code, VASP or ABINIT gives the forces and stresses, and our own scripts fit the constants to them. Outside our DFT code they also relax the atoms, and they correct VASP's stress for its cutoff."}, "notes": ["VASP strained the relaxed crystal, in optB86b-vdW."], "structure": {"cell": {"a": 4.012}, "sites": [["Li", "4a", 0, 0, 0], ["H", "4b", 0.5, 0.5, 0.5]], "relaxed_in": "optB86b-vdW", "starting_structure": "a measured one, of the deuterated compound, from the Crystallography Open Database"}, "values": {"bulk_modulus_in_GPa": 35, "shear_modulus_in_GPa": 43, "Young's_modulus_in_GPa": 92}, "notes_on_the_results": {"notes": ["Elastic constants in GPa (atoms relaxed under strains of about 1%): C₁₁ = 81.7, C₁₂ = 12.1, C₄₄ = 49.4.", "A polycrystal, by Hill's mean: bulk modulus 35.3 GPa, shear modulus 42.9 GPa, Young's modulus 91.6 GPa, Poisson's ratio 0.07."]}, "run_times": {"this_calculation": ["The learned potential PET-OMat, finite-difference Hessian to precondition DFT's relaxation, 2 runs (2 atoms): 1 s each on 4 vCPUs (AMD EPYC).", "VASP, optB86b-vdW relaxation in a fixed cell for the elastic constants, 2 runs (2 atoms, 10×10×10 k-mesh, 1 step): 10 to 11 s each on 16 vCPUs (AMD EPYC).", "Together these used 5.7 vCPU-minutes."]}}